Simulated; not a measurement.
{"title": "Electromigration barriers: the Ti adatom on TiSi2(021)", "crystal": {"formula": "TiSi2", "structure": "C49", "space group": "Cmcm (63)", "r²SCAN conventional cell's edges in Å, and its angles": [3.527, 13.514, 3.565, 90.0, 90.0, 90.0]}, "face": "An ideal cut, bare and relaxed, with no search for a reconstruction or segregation. It has Si outermost. Of this plane's 6 ideal cuts it's the lowest in r²SCAN, at the exact composition. Of the 5 densest lattice planes that were compared, this has the lowest r²SCAN surface energy, as the mean of a cut's two sides. Those cuts are all between whole layers. A face with only part of its top layer wasn't among them, and can be lower.", "method": "Plane-wave PAW DFT, in a periodic slab of 90 atoms, 8.6 Å thick, with its lowest layers held, about 15 Å of vacuum and a dipole correction, at the perfect crystal's lattice at 0 K, with no spin–orbit coupling or zero-point energy. The learned potential PET-MAD proposed the starting structures, and gives none of the values. Structures and vibrations are r²SCAN's, without spin, with 0.25 eV of Gaussian smearing and k-points about 0.21 Å⁻¹ apart. Energies are single points on an interpolated mesh that is twice as fine, extrapolated from 0.15 eV of smearing to none, each with a search for lower electronic and magnetic states at 0.41 Å⁻¹. PBEsol and RPBE take those structures, scaled to their own volumes of the crystal. The smooth cutoff's middle is 360 eV in r²SCAN and 360 eV in the others. The vibrations of the saddle of hop 7, the saddle of hop 8, the saddle of hop 12, the saddle of hop 13 and the saddle of hop 15 were run separately, in 27 minutes on an H100, and aren't among its listed runs.", "lab_check": "This method missed its lab check. The main method differed from 11 measured barriers of a metal's own adatom, on faces of Al, Cu, Ir, Rh and W, by 22% on average (9 too high), and gave no value for 1 more. Our limit for passing is 20%. Vacancies, formation energies and compounds' faces are unchecked.", "our_tests": "In r²SCAN, on pure metals, larger slabs moved 47 defects' easiest barriers on average by 5% of their mean size (0.29 eV at most, and 8 by over 10%), their formation energies by 10% (0.22 eV, and 22), and 39 activation energies by 4% (0.28 eV, and 7). Denser k-points moved barriers and activation energies by under 1% on average, and δD's prefactor by up to twofold. Compounds' faces weren't tested so. A search can miss a lower form or route. ", "about": "As this defect travels it carries 1 Ti atom with it. A migration barrier is the highest saddle of the lowest route found on which the defect advances without end, over the lowest form that has the same atoms, which needn't lie on that route. How much it carries depends on its number too, so the activation energy adds its formation energy, with atoms taken from or given to the bulk. That is an effective energy at 300 °C, with the chemical potentials that the bulk's single defects set at the exact composition. δD is its number per area in equilibrium, with its vibrations' entropy, times its diffusion coefficient and an atom's volume, on a terrace with no steps or thermal expansion. Neither δD nor the activation energy is given where it forms for under 0.15 eV in this slab, since a face with so cheap a defect wouldn't stay as it was cut. Rates are from classical harmonic transition-state theory, with the forms in equilibrium with each other, and are poor for barriers under about 0.15 eV. All methods use r²SCAN's vibrations of all the free atoms, in which any mode under 1.0 THz counts as that, but for a saddle's unstable one. Diffusion is that of a walk on the listed hops. A hop with no prefactor of its own takes that of r²SCAN's limiting one, and a form with no vibrations of its own takes the entropy of r²SCAN's lowest. The walk's count of parallel paths can be threefold off. The temperatures stand for a working chip, an accelerated test and the hottest step in making its wiring, at zero pressure. The current's force isn't calculated here. Lengths are in Å, volumes in Å³, charges in e and moments in μB. Bader charges are rough, and are left out where the program found their basins unstable.", "search": {"about": "The potential tried the extra atom's hops, alone and in exchange with a neighbour. The defect could have at most two further misplaced atoms or empty sites, within about 5 Å, and no deeper than 1.6 Å. It sought no saddle over 7 eV. r²SCAN screened the likely hops by single points, and refined the lowest routes by climbing-image elastic bands.", "on the potential": {"forms": 18, "elastic bands": 342}, "in r²SCAN": {"single points": 35, "relaxations": 13, "elastic bands": 19}}, "supercell": [[8.8173, 7.6398, 0.0], [-8.8173, 7.6398, 0.0], [0.0, 0.0, 24.0]], "top layers of the clean face, in r²SCAN": {"Si": {"mean Bader charge": -0.54}, "Ti": {"mean Bader charge": 1.31}}, "forms, with energies over each method's lowest": [{"form": 1, "energy, eV": {"r²SCAN": 0.0, "PBEsol": 0.0, "RPBE": 0.0}, "in r²SCAN": {"parts": [{"part": "Ti adatom", "height over the top": 0.53, "straight beneath": "Ti, 8.1 down", "neighbours": {"Si": "2 at 2.46, 1 at 2.53, 1 at 2.78", "Ti": "2 at 2.77"}, "Bader charge": 1.05}], "structure": {"elements, in order": "Si25Ti10Si35Ti21", "positions": [[-3.5269, 10.686, 6.5], [-3.5269, 7.5597, 6.866], [5.2904, 6.7349, 8.4463], [-3.5269, 11.2484, 8.8123], [-3.5269, 9.0223, 9.6532], [0.0, 10.686, 6.5], [0.0, 7.5597, 6.866], [0.0, 14.3747, 8.4463], [0.0, 11.2484, 8.8123], [0.0, 9.0223, 9.6532], [1.7635, 3.0462, 6.5], [-7.0539, 7.5597, 6.866], [1.7635, 6.7349, 8.4463], [1.7635, 3.6086, 8.8123], [-7.0539, 9.0223, 9.6532], [3.5269, 10.686, 6.5], [3.5269, 7.5597, 6.866], [-5.2904, 6.7349, 8.4463], [3.5269, 11.2484, 8.8123], [3.5269, 9.0223, 9.6532], [-1.7635, 3.0462, 6.5], [7.0539, 7.5597, 6.866], [-1.7635, 6.7349, 8.4463], [-1.7635, 3.6086, 8.8123], [7.0539, 9.0223, 9.6532], [-1.7635, 12.6163, 7.5185], [-1.7635, 9.3181, 7.7938], [1.7635, 12.6163, 7.5185], [1.7635, 9.3181, 7.7938], [3.5269, 4.9765, 7.5185], [-5.2904, 9.3181, 7.7938], [-3.5269, 4.9765, 7.5185], [5.2904, 9.3181, 7.7938], [0.0, 4.9765, 7.5185], [0.0, 1.6783, 7.7938], [-1.7538, 13.5381, 10.0267], [5.3, 5.0782, 11.6016], [-3.5266, 9.6331, 11.9997], [7.064, 7.4316, 12.8178], [-1.7306, 11.8454, 13.2513], [-3.4044, 11.0368, 14.8463], [-3.521, 7.6931, 15.1327], [1.7674, 13.5322, 10.035], [0.0132, 12.7242, 11.6176], [0.0081, 9.6438, 12.0009], [-7.0473, 7.432, 12.8373], [1.7707, 11.8329, 13.2785], [0.0106, 11.1295, 14.805], [-0.0122, 7.6646, 15.1206], [3.527, 5.9019, 10.032], [1.7539, 5.0781, 11.6015], [1.7634, 1.9932, 11.9997], [3.527, 7.4389, 12.8551], [3.5273, 4.2326, 13.182], [1.6417, 3.397, 14.8454], [-7.0597, 7.6936, 15.1326], [-3.5309, 5.8924, 10.035], [-5.2904, 5.0824, 11.6286], [3.5269, 9.6467, 12.0214], [-3.5336, 7.4319, 12.8373], [-3.5341, 4.1933, 13.2782], [3.5272, 11.1326, 14.8144], [3.5272, 7.4927, 15.2099], [-0.0096, 5.8983, 10.0268], [-1.7766, 5.0844, 11.6177], [-1.7716, 2.0043, 12.0012], [-0.0103, 7.4313, 12.8174], [-0.0326, 4.2057, 13.2521], [-1.7745, 3.4896, 14.8052], [7.0662, 7.6648, 15.1211], [-1.7592, 10.959, 10.665], [-5.2904, 7.6706, 10.9903], [-1.749, 9.2419, 13.8325], [5.3535, 6.0212, 14.0105], [1.7683, 10.9582, 10.6693], [-1.7689, 7.6705, 10.9829], [1.7654, 9.2241, 13.8691], [0.0086, 13.6597, 14.0857], [3.527, 3.3183, 10.6755], [0.0053, 0.0307, 10.983], [-5.2902, 9.2714, 13.8716], [1.7004, 6.0214, 14.0104], [-3.5318, 3.3183, 10.6692], [1.7608, 7.6698, 10.9813], [5.2884, 9.2243, 13.8693], [-5.2905, 6.0217, 14.0995], [-0.0042, 3.3193, 10.6651], [5.293, 7.67, 10.9813], [-0.0141, 1.6023, 13.8326], [-1.7721, 6.0197, 14.0854], [3.5278, 4.7509, 15.6571]]}}}, {"form": 2, "energy, eV": {"r²SCAN": 0.38, "PBEsol": 0.53, "RPBE": 0.42}, "in r²SCAN": {"parts": [{"part": "Ti adatom", "height over the top": 1.01, "straight beneath": "Ti, 2.5 down", "neighbours": {"Ti": "1 at 2.48", "Si": "2 at 2.57, 2 at 2.68"}, "moment": 0.95}]}}, {"form": 3, "energy, eV": {"r²SCAN": 0.44, "PBEsol": 0.5, "RPBE": 0.49}, "in r²SCAN": {"parts": [{"part": "Ti on Si's site", "site's depth under the top": 0.3, "moment": 0.79}, {"part": "Si adatom", "height over the top": 0.26, "straight beneath": "Si, 2.3 down", "neighbours": {"Si": "1 at 2.32, 1 at 2.33", "Ti": "1 at 2.51, 1 at 2.73, 1 at 2.91, 1 at 2.96"}}], "the parts' distances from each other, from an antisite's lattice site": [1.78], "other atoms far off any site, with that distance": [["Ti", 0.99]]}}, {"form": 4, "energy, eV": {"r²SCAN": 0.5, "PBEsol": 0.49, "RPBE": 0.5}, "in r²SCAN": {"parts": [{"part": "Ti on Si's site", "site's depth under the top": 0.0, "moment": 1.21}, {"part": "Si adatom", "height over the top": 0.66, "straight beneath": "Ti, 8.3 down", "neighbours": {"Si": "2 at 2.55, 1 at 2.82", "Ti": "1 at 2.57, 2 at 2.61"}}], "the parts' distances from each other, from an antisite's lattice site": [2.62]}}, {"form": 5, "energy, eV": {"r²SCAN": 0.57, "PBEsol": 0.56, "RPBE": 0.57}, "in r²SCAN": {"parts": [{"part": "Ti on Si's site", "site's depth under the top": 0.3, "moment": 0.96}, {"part": "Si adatom", "height over the top": 0.56, "straight beneath": "Ti, 8.2 down", "neighbours": {"Si": "1 at 2.49, 1 at 2.51, 1 at 2.67", "Ti": "1 at 2.59, 2 at 2.63"}}], "the parts' distances from each other, from an antisite's lattice site": [2.54]}}, {"form": 6, "energy, eV": {"r²SCAN": 0.68, "PBEsol": 0.91, "RPBE": 0.69}, "in r²SCAN": {"parts": [{"part": "Ti on Si's site", "site's depth under the top": 0.0, "moment": 1.14}, {"part": "Si adatom", "height over the top": 1.1, "straight beneath": "no atom", "neighbours": {"Si": "1 at 2.31, 1 at 2.38", "Ti": "1 at 2.57, 1 at 2.72"}}], "the parts' distances from each other, from an antisite's lattice site": [3.45], "other atoms far off any site, with that distance": [["Ti", 0.96]]}}, {"form": 7, "energy, eV": {"r²SCAN": 0.77, "PBEsol": 0.95, "RPBE": 0.78}, "in r²SCAN": {"parts": [{"part": "Ti on Si's site", "site's depth under the top": 0.3, "moment": 1.21}, {"part": "Si adatom", "height over the top": 1.1, "straight beneath": "no atom", "neighbours": {"Si": "1 at 2.32, 1 at 2.34", "Ti": "1 at 2.67, 1 at 2.70"}}], "the parts' distances from each other, from an antisite's lattice site": [3.38], "other atoms far off any site, with that distance": [["Ti", 0.74]]}}, {"form": 8, "energy, eV": {"r²SCAN": 0.82, "PBEsol": 0.97, "RPBE": 0.77}, "in r²SCAN": {"parts": [{"part": "Ti on Si's site", "site's depth under the top": 0.0, "moment": 0.53}, {"part": "Si adatom", "height over the top": 0.93, "straight beneath": "Ti, 5.0 down", "neighbours": {"Si": "1 at 2.24", "Ti": "1 at 2.38, 1 at 2.60, 1 at 2.73"}}], "the parts' distances from each other, from an antisite's lattice site": [1.86], "other atoms far off any site, with that distance": [["Ti", 1.14]]}}, {"form": 9, "energy, eV": {"r²SCAN": 1.03, "PBEsol": 1.19, "RPBE": 1.02}, "in r²SCAN": {"parts": [{"part": "Ti adatom", "height over the top": 1.15, "straight beneath": "Ti, 2.4 down", "neighbours": {"Ti": "1 at 2.42", "Si": "2 at 2.48, 1 at 3.00"}, "moment": 1.15}]}}, {"form": 10, "energy, eV": {"r²SCAN": 1.05, "PBEsol": 1.24, "RPBE": 0.97}, "in r²SCAN": {"parts": [{"part": "Si vacancy", "site's depth under the top": 0.3}, {"part": "Ti on Si's site", "site's depth under the top": 0.3, "moment": 0.81}, {"part": "Si adatom", "height over the top": 1.1, "straight beneath": "Ti, 2.6 down", "neighbours": {"Si": "1 at 2.35, 1 at 2.38", "Ti": "1 at 2.59, 1 at 2.63"}}, {"part": "Si adatom", "height over the top": 0.48, "straight beneath": "Ti, 8.1 down", "neighbours": {"Si": "1 at 2.49, 1 at 2.53", "Ti": "1 at 2.54, 1 at 2.60, 1 at 2.64"}}], "the parts' distances from each other, from an antisite's lattice site": [3.53, 3.15, 2.51, 3.14, 2.54, 3.87]}}, {"form": 11, "energy, eV": {"r²SCAN": 1.4, "PBEsol": 1.59, "RPBE": 1.38}, "in r²SCAN": {"parts": [{"part": "Ti on Si's site", "site's depth under the top": 0.0, "moment": 0.94}, {"part": "Si adatom", "height over the top": 0.86, "straight beneath": "Si, 4.0 down", "neighbours": {"Si": "1 at 2.20", "Ti": "1 at 2.37, 1 at 2.69, 1 at 2.78"}}], "the parts' distances from each other, from an antisite's lattice site": [2.05], "other atoms far off any site, with that distance": [["Ti", 0.89]]}}], "hops, with energies likewise": [{"hop": 1, "from form": 5, "to form": 3, "moves": ["Si goes 1.08 Å", "Ti goes 0.83 Å, from Si's site to off the sites"], "saddle, eV": {"r²SCAN": 0.63, "PBEsol": 0.61, "RPBE": 0.64}}, {"hop": 2, "from form": 1, "to form": 3, "moves": ["Ti goes 1.87 Å", "Si goes 1.7 Å, from Si's site to off the sites"], "saddle, eV": {"r²SCAN": 0.68, "PBEsol": 0.72, "RPBE": 0.69}}, {"hop": 3, "from form": 8, "to form": 2, "moves": ["Si goes 1.82 Å, from off the sites to Si's site", "Ti goes 1.56 Å"], "saddle, eV": {"r²SCAN": 0.98, "PBEsol": 1.2, "RPBE": 0.99}}, {"hop": 4, "from form": 7, "to form": 10, "moves": ["Si goes 2.45 Å, from Si's site to off the sites", "Si goes 1.07 Å"], "saddle, eV": {"r²SCAN": 1.3, "PBEsol": 1.38, "RPBE": 1.22}}, {"hop": 5, "from form": 1, "to form": 2, "moves": ["Ti goes 3.05 Å"], "saddle, eV": {"PBEsol": 1.31, "RPBE": 1.23}}, {"hop": 6, "from form": 8, "to form": 6, "moves": ["Si goes 2.29 Å", "Ti goes 1.01 Å"], "saddle, eV": {"r²SCAN": 1.41, "PBEsol": 1.56, "RPBE": 1.3}}, {"hop": 7, "from form": 5, "to form": 5, "moves": ["Si goes 3.43 Å"], "saddle, eV": {"PBEsol": 1.61, "RPBE": 1.38}, "r²SCAN Vineyard prefactor from form 1, THz": 220.0}, {"hop": 8, "from form": 1, "to form": 7, "moves": ["Si goes 3.42 Å, from Si's site to off the sites", "Ti goes 2.22 Å, from off the sites to Si's site"], "saddle, eV": {"r²SCAN": 1.48, "PBEsol": 1.62, "RPBE": 1.38}, "r²SCAN Vineyard prefactor from form 1, THz": 61.0}, {"hop": 9, "from form": 11, "to form": 11, "moves": ["Ti goes 1.19 Å"], "saddle, eV": {"r²SCAN": 1.37, "PBEsol": 1.61, "RPBE": 1.37}}, {"hop": 10, "from form": 9, "to form": 1, "moves": ["Ti goes 2.4 Å"], "saddle, eV": {"PBEsol": 1.49}, "r²SCAN Vineyard prefactor from form 1, THz": 14.0}, {"hop": 11, "from form": 8, "to form": 4, "moves": ["Si goes 3.0 Å", "Ti goes 1.02 Å, from off the sites to Si's site"], "saddle, eV": {"r²SCAN": 1.49, "PBEsol": 1.67, "RPBE": 1.44}}, {"hop": 12, "from form": 5, "to form": 10, "moves": ["Si goes 3.05 Å, from Si's site to off the sites"], "saddle, eV": {"r²SCAN": 1.54, "PBEsol": 1.56, "RPBE": 1.43}, "r²SCAN Vineyard prefactor from form 1, THz": 180.0}, {"hop": 13, "from form": 6, "to form": 11, "moves": ["Si goes 2.62 Å", "Ti goes 1.14 Å"], "saddle, eV": {"r²SCAN": 1.65, "PBEsol": 1.73, "RPBE": 1.52}, "r²SCAN Vineyard prefactor from form 1, THz": 11.0}, {"hop": 14, "from form": 9, "to form": 11, "moves": ["Si goes 2.02 Å, from Si's site to off the sites", "Ti goes 1.67 Å"], "saddle, eV": {"r²SCAN": 1.7, "PBEsol": 1.87, "RPBE": 1.64}, "r²SCAN Vineyard prefactor from form 1, THz": 5.7}, {"hop": 15, "from form": 9, "to form": 2, "moves": ["Ti goes 3.12 Å"], "saddle, eV": {"r²SCAN": 1.74, "PBEsol": 1.9, "RPBE": 1.66}, "r²SCAN Vineyard prefactor from form 1, THz": 11.0}], "directions": {"along [100]": {"the hops in one period of r²SCAN's route, each in some orientation and sense": [10, 10], "limiting hop": {"r²SCAN": 10, "PBEsol": 10, "RPBE": 10}, "migration barrier, eV": {"PBEsol": 1.49}, "activation energy, with its formation, eV": {"r²SCAN": 2.74, "PBEsol": 2.81, "RPBE": 2.6, "spread": "0.21 eV, or 8% of their mean size"}, "rates": {"r²SCAN unstable mode, i THz": 3.6, "r²SCAN Vineyard prefactor from form 1, in the fixed cell, THz": 14.0, "log10 of the passages over one such saddle each way, per second, over the number of defects in the lowest form": {"100 °C": {"r²SCAN": -4.3, "PBEsol": -7.0, "RPBE": -4.6, "spread": 2.7}, "300 °C": {"r²SCAN": 1.8, "PBEsol": 0.0, "RPBE": 1.6, "spread": 1.8}, "400 °C": {"r²SCAN": 3.5, "PBEsol": 2.0, "RPBE": 3.3, "spread": 1.5}}}, "log10 of the defect's own diffusion coefficient at 300 °C, in cm²/s": {"r²SCAN": -13.0, "PBEsol": -14.5, "RPBE": -12.6}, "log10 of δD, in cm³/s": {"100 °C": {"r²SCAN": -46.7, "PBEsol": -47.6, "RPBE": -44.2, "spread": 3.4}, "300 °C": {"r²SCAN": -33.5, "PBEsol": -33.9, "RPBE": -31.6, "spread": 2.3}, "400 °C": {"r²SCAN": -29.8, "PBEsol": -30.1, "RPBE": -28.2, "spread": 1.9}}, "limiting saddle, in r²SCAN": {"moving atoms": [{"element": "Ti", "off the straight line": 0.13, "neighbours": {"Ti": "1 at 2.42", "Si": "1 at 2.49, 1 at 2.63, 1 at 3.15"}, "Bader charge": 1.0, "moment": 1.59}], "structure": {"elements, in order": "Si25Ti10Si35Ti21", "positions": [[-3.5269, 10.686, 6.5], [-3.5269, 7.5597, 6.866], [5.2904, 6.7349, 8.4463], [-3.5269, 11.2484, 8.8123], [-3.5269, 9.0223, 9.6532], [0.0, 10.686, 6.5], [0.0, 7.5597, 6.866], [0.0, 14.3747, 8.4463], [0.0, 11.2484, 8.8123], [0.0, 9.0223, 9.6532], [1.7635, 3.0462, 6.5], [-7.0539, 7.5597, 6.866], [1.7635, 6.7349, 8.4463], [1.7635, 3.6086, 8.8123], [-7.0539, 9.0223, 9.6532], [3.5269, 10.686, 6.5], [3.5269, 7.5597, 6.866], [-5.2904, 6.7349, 8.4463], [3.5269, 11.2484, 8.8123], [3.5269, 9.0223, 9.6532], [-1.7635, 3.0462, 6.5], [7.0539, 7.5597, 6.866], [-1.7635, 6.7349, 8.4463], [-1.7635, 3.6086, 8.8123], [7.0539, 9.0223, 9.6532], [-1.7635, 12.6163, 7.5185], [-1.7635, 9.3181, 7.7938], [1.7635, 12.6163, 7.5185], [1.7635, 9.3181, 7.7938], [3.5269, 4.9765, 7.5185], [-5.2904, 9.3181, 7.7938], [-3.5269, 4.9765, 7.5185], [5.2904, 9.3181, 7.7938], [0.0, 4.9765, 7.5185], [0.0, 1.6783, 7.7938], [-1.762, 13.5322, 10.0372], [5.3006, 5.0876, 11.6148], [-3.5214, 9.6378, 12.0092], [7.0423, 7.4273, 12.8287], [-1.7886, 11.8395, 13.3285], [-3.6299, 11.1749, 14.8401], [-3.5177, 7.6667, 15.1396], [1.7588, 13.5304, 10.0428], [-0.0096, 12.7222, 11.6389], [-0.0092, 9.6579, 12.0197], [-7.0569, 7.4304, 12.8382], [1.7582, 11.8561, 13.2862], [0.0024, 11.1511, 14.8153], [0.1433, 7.5757, 15.2022], [3.5383, 5.8964, 10.026], [1.7692, 5.0587, 11.5389], [1.7666, 1.9879, 11.9874], [3.5402, 7.4575, 12.8276], [3.5213, 4.2049, 13.2218], [1.7693, 3.5174, 14.8025], [-7.0589, 7.6824, 15.1328], [-3.5273, 5.8951, 10.0374], [-5.2913, 5.0856, 11.6296], [3.5272, 9.6606, 12.0063], [-3.5216, 7.4348, 12.844], [-3.5314, 4.2075, 13.2803], [3.5249, 11.151, 14.8096], [3.536, 7.6759, 15.1789], [-0.0093, 5.8966, 10.0299], [-1.7705, 5.0834, 11.6192], [-1.7621, 1.9999, 11.9982], [-0.0079, 7.462, 12.8658], [-0.0116, 4.1879, 13.2391], [-1.7589, 3.4927, 14.7876], [7.0298, 7.6767, 15.1229], [-1.7657, 10.9619, 10.6736], [-5.2881, 7.6673, 10.9927], [-1.7522, 9.24, 13.9077], [5.2586, 6.0153, 14.0666], [1.7599, 10.9626, 10.6742], [-1.7636, 7.6703, 10.9963], [1.7668, 9.2683, 13.8603], [-0.0138, 13.6707, 14.1011], [3.5361, 3.3045, 10.6461], [-0.0024, 0.0264, 10.9891], [-5.2924, 9.2568, 13.8522], [1.7583, 6.0176, 13.8692], [-3.5274, 3.3233, 10.6672], [1.7601, 7.6726, 10.9764], [5.2939, 9.2597, 13.84], [-5.2877, 6.031, 14.0983], [-0.0031, 3.3092, 10.6566], [5.2948, 7.6755, 10.9736], [-0.0048, 1.6057, 13.845], [-1.7533, 6.0103, 14.0864], [2.4453, 5.662, 16.1667]]}}}, "across [100]": {"the hops in one period of r²SCAN's route, each in some orientation and sense": [14, 13, 6, 3, 5, 10], "limiting hop": {"r²SCAN": 14, "PBEsol": 14, "RPBE": 14}, "migration barrier, eV": {"r²SCAN": 1.7, "PBEsol": 1.87, "RPBE": 1.64, "spread": "0.23 eV, or 13% of their mean size"}, "activation energy, with its formation, eV": {"r²SCAN": 3.15, "PBEsol": 3.18, "RPBE": 2.93, "spread": "0.26 eV, or 8% of their mean size"}, "rates": {"r²SCAN unstable mode, i THz": 1.9, "r²SCAN Vineyard prefactor from form 1, in the fixed cell, THz": 5.7, "log10 of the passages over one such saddle each way, per second, over the number of defects in the lowest form": {"100 °C": {"r²SCAN": -10.2, "PBEsol": -12.4, "RPBE": -9.4, "spread": 3.0}, "300 °C": {"r²SCAN": -2.2, "PBEsol": -3.6, "RPBE": -1.7, "spread": 1.9}, "400 °C": {"r²SCAN": 0.0, "PBEsol": -1.2, "RPBE": 0.5, "spread": 1.7}}}, "log10 of the defect's own diffusion coefficient at 300 °C, in cm²/s": {"r²SCAN": -16.0, "PBEsol": -17.4, "RPBE": -15.4}, "log10 of δD, in cm³/s": {"100 °C": {"r²SCAN": -51.4, "PBEsol": -51.9, "RPBE": -48.3, "spread": 3.6}, "300 °C": {"r²SCAN": -36.5, "PBEsol": -36.9, "RPBE": -34.5, "spread": 2.4}, "400 °C": {"r²SCAN": -32.4, "PBEsol": -32.7, "RPBE": -30.6, "spread": 2.1}}, "limiting saddle, in r²SCAN": {"moving atoms": [{"element": "Si", "off the straight line": 0.23, "neighbours": {"Si": "1 at 2.40, 1 at 2.60", "Ti": "1 at 2.47, 1 at 2.50, 1 at 2.67"}, "Bader charge": -0.67}, {"element": "Ti", "off the straight line": 0.25, "neighbours": {"Si": "2 at 2.46", "Ti": "1 at 2.46"}, "Bader charge": 0.95, "moment": 1.21}], "structure": {"elements, in order": "Si25Ti10Si35Ti21", "positions": [[-3.5269, 10.686, 6.5], [-3.5269, 7.5597, 6.866], [5.2904, 6.7349, 8.4463], [-3.5269, 11.2484, 8.8123], [-3.5269, 9.0223, 9.6532], [0.0, 10.686, 6.5], [0.0, 7.5597, 6.866], [0.0, 14.3747, 8.4463], [0.0, 11.2484, 8.8123], [0.0, 9.0223, 9.6532], [1.7635, 3.0462, 6.5], [-7.0539, 7.5597, 6.866], [1.7635, 6.7349, 8.4463], [1.7635, 3.6086, 8.8123], [-7.0539, 9.0223, 9.6532], [3.5269, 10.686, 6.5], [3.5269, 7.5597, 6.866], [-5.2904, 6.7349, 8.4463], [3.5269, 11.2484, 8.8123], [3.5269, 9.0223, 9.6532], [-1.7635, 3.0462, 6.5], [7.0539, 7.5597, 6.866], [-1.7635, 6.7349, 8.4463], [-1.7635, 3.6086, 8.8123], [7.0539, 9.0223, 9.6532], [-1.7635, 12.6163, 7.5185], [-1.7635, 9.3181, 7.7938], [1.7635, 12.6163, 7.5185], [1.7635, 9.3181, 7.7938], [3.5269, 4.9765, 7.5185], [-5.2904, 9.3181, 7.7938], [-3.5269, 4.9765, 7.5185], [5.2904, 9.3181, 7.7938], [0.0, 4.9765, 7.5185], [0.0, 1.6783, 7.7938], [-1.757, 13.529, 10.0377], [5.2976, 5.0894, 11.6105], [-3.5805, 9.6392, 11.9638], [7.0599, 7.4301, 12.8328], [-1.7747, 11.8484, 13.2899], [-3.5825, 11.1641, 14.7857], [-3.5191, 7.68, 15.1067], [1.7588, 13.5279, 10.0412], [-0.0001, 12.7112, 11.6486], [0.0027, 9.5976, 11.986], [-7.0649, 7.428, 12.8363], [1.7838, 11.8534, 13.2768], [0.0151, 11.111, 14.848], [-0.1739, 8.8073, 15.4907], [3.5331, 5.9116, 10.0293], [1.759, 5.0759, 11.546], [1.7572, 2.0011, 11.9964], [3.5627, 7.4531, 12.831], [3.5401, 4.1752, 13.2229], [1.7435, 3.5916, 14.796], [-7.0628, 7.6687, 15.1309], [-3.5224, 5.9063, 10.0384], [-5.2908, 5.0849, 11.6252], [3.5589, 9.6603, 11.9894], [-3.5364, 7.4199, 12.814], [-3.5075, 4.2158, 13.2716], [3.5768, 11.1645, 14.801], [3.4781, 7.6856, 15.1811], [-0.0086, 5.912, 10.0426], [-1.7591, 5.1047, 11.6261], [-1.7553, 2.0049, 12.002], [0.0098, 7.5597, 13.2199], [-0.0055, 4.2136, 13.2322], [-1.7261, 3.5187, 14.7947], [7.0508, 7.679, 15.1273], [-1.7659, 10.9588, 10.6744], [-5.3037, 7.6664, 10.9811], [-1.9007, 9.3175, 13.7604], [5.2875, 6.0234, 14.076], [1.7666, 10.9599, 10.6764], [-1.7441, 7.6806, 11.0111], [1.865, 9.3093, 13.8446], [-0.0096, 13.6572, 14.1248], [3.5201, 3.3215, 10.6403], [-0.0013, 0.024, 10.9901], [-5.2985, 9.241, 13.848], [1.8308, 5.9733, 13.8788], [-3.5159, 3.3336, 10.6625], [1.7499, 7.6769, 11.0181], [5.3066, 9.263, 13.8507], [-5.288, 6.033, 14.0923], [-0.0052, 3.3113, 10.6511], [5.3028, 7.6746, 10.98], [0.0054, 1.6179, 13.8554], [-1.7692, 6.0205, 14.0926], [1.3197, 6.9371, 16.0889]]}}}}, "for reference, copper's adatom on (111), calculated alike": {"migration barrier, eV": {"r²SCAN": 0.05, "PBEsol": 0.05, "RPBE": 0.05}, "activation energy, with its formation, eV": {"r²SCAN": 0.94, "PBEsol": 0.99, "RPBE": 0.75}}, "doubts": ["Some of these results are doubtful; see the notes after them."], "notes_on_the_results": {"doubts": ["The search found other magnetic states, lower by up to 0.26 eV in r²SCAN, 0.07 eV in PBEsol and 0.10 eV in RPBE. Their energies are used, but their structures weren't relaxed again. r²SCAN tends to overstate metals' magnetism.", "We chose this cut among ideal ones. ", "In r²SCAN the Si adatom on (021) forms for under 0.15 eV, so in equilibrium this face wouldn't stay as it was cut."]}, "run_times": ["r²SCAN relaxation of the crystal, and its stresses in each functional, in the DFT code (6 atoms): 96 s on 16 vCPUs (AMD EPYC).", "r²SCAN relaxation of the clean face in the DFT code (18 atoms): 24 s on 16 vCPUs (AMD EPYC).", "r²SCAN relaxation (90 atoms): 33 s on 16 vCPUs (AMD EPYC).", "r²SCAN single point, with a search for lower electronic states, in the DFT code, 27 runs (90 to 91 atoms): 16 to 32 s each on one H200.", "PBEsol single point, with a search for lower electronic states, in the DFT code, 26 runs (90 to 91 atoms): 13 to 33 s each on one H200.", "RPBE single point, with a search for lower electronic states, in the DFT code, 27 runs (90 to 91 atoms): 12 to 25 s each on one H200.", "r²SCAN vibrations in the DFT code, 4 runs (90 to 91 atoms): 45 to 347 s each on one H200.", "search for forms and paths on a learned potential (91 atoms): 3,834 s on 16 vCPUs (AMD EPYC).", "r²SCAN single points on proposed structures in the DFT code, 6 runs (91 atoms): 180 to 237 s each on 16 vCPUs (AMD EPYC).", "r²SCAN relaxation, 13 runs (91 atoms): 10 to 13 s each on one H200.", "r²SCAN climbing-image elastic band in the DFT code, 19 runs (91 atoms): 21 to 47 s each on one H200.", "PBEsol single point, with a search for lower electronic states, in the DFT code (91 atoms): 17 s on one H100."]}